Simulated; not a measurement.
{"formula": "BaCaZn3", "space_group": "Cmcm", "property": "orbital make-up of the electronic states", "method": {"name": "r²SCAN, with Löwdin's projections of the states", "program": "our DFT code", "known_error": "In our tests on 61 crystals, our DFT code and VASP agreed within 0.05 eV on a centre and 1 point on a share nine times in ten, but another choice of orbitals often changes a share by 10 to 60% of itself, and typically moves a centre by 0.1 eV, or by 0.3 for an early metal's d and 0.7 for a metal's p."}, "notes": ["Our DFT code projects the states on free atoms' orbitals, made orthogonal by Löwdin's method, and our own script averages over energy, so counts and shares are approximate.", "A shell's centre is the mean energy of the middle 80% of its filled states, over all its element's atoms, and its marks are the means around their 10% and 90% points. Its count includes its share of the bonds, so a formally empty shell has one too.", "In our tests against measurement (in arXiv:1505.05245 and arXiv:2007.11150), r²SCAN put the d states of Zn and Cd 1.6 to 3.2 eV too high.", "Energies are from the Fermi level, and states are counted down to −17 eV. A shell may have gaps between its marks, so its centre is a mean and needn't be a level. Weight in a distant band can pull a mark far out, and the centre too.", "Densities of states are of both spins, and are converged to about 5%, except beside narrow peaks and in dips. Those at the Fermi level are averaged over about 0.1 eV, so beside a steep edge they take in its tail.", "The empty d shells of Ba and Ca are projected on for the shares, and not for the counts.", "The d shells of Ba and Ca are wide enough to take in part of the neighbours' states, so their weight at the Fermi level can be too high.", "These states are calculated without spin–orbit coupling, which would split Ba 5p."], "caution": "Some of these results are doubtful; see the notes after them.", "values": {"filled_shells": {"Ba 5p": {"electrons_per_atom": 6.0, "centre_eV": -13.89, "lower_mark_eV": -14.0, "upper_mark_eV": -13.7}, "Zn 3d": {"electrons_per_atom": 10.0, "centre_eV": -7.38, "lower_mark_eV": -7.7, "upper_mark_eV": -7.1}}, "states_at_the_fermi_level_per_eV_per_atom": 0.8, "mean_states_per_eV_per_atom_in_ranges_from_the_fermi_level": {"−1.5 to 0 eV": 0.51, "−0.3 to 0 eV": 0.7, "0 to 0.3 eV": 0.83, "0 to 1.5 eV": 0.78}, "shares_at_the_fermi_level_percent": {"Ba 5d": 33, "Ca 3d": 18, "the rest": 49}, "states_at_the_fermi_level_per_eV_per_atom_of_its_element": {"Ba 5d": 1.31, "Ca 3d": 0.72, "Zn 3d": 0.006}}, "structure": {"cell": {"a": 4.443, "b": 27.736, "c": 4.474}, "sites": [["Ba", "4c", 0, 0.0748, 0.25], ["Ca", "4c", 0, 0.7924, 0.25], ["Zn", "4c", 0, 0.3735, 0.25], ["Zn", "4c", 0, 0.4756, 0.25], ["Zn", "4c", 0, 0.6744, 0.25]], "relaxed_in": "r²SCAN", "starting_structure": "a calculated one from the Alexandria database"}, "ground_state": {"method": "r²SCAN", "program": "our DFT code", "energy_above_hull_meV_per_atom": 64, "magnetic_order": "none"}, "notes_on_the_results": {"notes": ["Within 1.5 eV of the Fermi level the density of states, per eV and atom and averaged over about 0.1 eV, is highest (1.07) at +0.60 eV. It stays above half of that from −0.58 to +0.97 eV. Within 1.5 eV of the Fermi level it is lowest (0.35) at −1.25 eV.", "The rest of the states lies in shells that aren't named, such as most elements' outer s, or in no orbital, as between the atoms. At the Fermi level it is so large that the named shells are a poor description. Most metals' empty p shells aren't projected on, so their neighbours' counts and shares take in part of that weight."]}, "run_times": {"this_property": ["Our DFT code, r²SCAN single point with density of states, 2 runs (10 atoms, 8×8×8 k-mesh, 15×15×15 k-mesh for the density of states): 56 to 73 s each on 16 vCPUs (AMD EPYC).", "Of these, the runs added for the analysis of the shells (methods run: r²SCAN) used 19 vCPU-minutes.", "Of these, the runs added for the analysis of the Fermi level (methods run: r²SCAN) used 15 vCPU-minutes.", "A calculation may also rest on runs that weren't added for it."]}}